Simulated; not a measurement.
{"formula": "CoIrZnAl", "space_group": "F-43m", "property": "optical response and colour of a metal", "method": {"name": "r²SCAN", "program": "dft", "known_error": "In our tests on 21 metals, its reflectance near 633 nm missed the measured one by 4 percentage points in the median, but by 19 to 28 in copper, TiN and AuAl₂, and in an earlier test by 38 in VN."}, "notes": ["The spectrum is that of independent particles, without local fields or spin–orbit coupling. The free electrons' damping isn't calculated, but taken as 0.1 eV. The transitions between bands are smeared by 0.1 eV, and their lifetimes, which would smooth peaks and dips, are left out.", "A reflectance is a flat surface's at normal incidence, and the colour is that of its mirror reflection in daylight. They and ε are means over polarisations. The film is free-standing and has that mean ε, and the sunlight is AM1.5G. The sphere is far smaller than the wavelength, and a value for a range is a mean over photon energy.", "These are the figures of the magnetic order that is given, and can change much with that order. The plasma energy and colour can be far off if the moments are false. Its magnetic order, with its orbitals, has less symmetry than the structure, and so adds to any difference between polarisations. Domains, or warmth, would average that part out.", "The lowest plasmon is taken as the first energy at which ε₁ rises through zero with an ε₂ under 2, or under 5 if that zero is sharp. The strongest peak of energy loss can lie far higher. Over 8 eV ε₁ often grazes zero, so the plasmon can be many eV wide, and another zero could have counted. Its energy hasn't been tested against measurement.", "The remaining notes are on the crystal's structure and ground state.", "r²SCAN puts the magnetic metals Cr, Fe and Co too low in energy beside many of their compounds, so one that has been made can seem unstable, most of all where that element is among its competing phases."], "caution": "The crystal's structure or ground state is in some doubt; see the notes after the results.", "values": {"unscreened_plasma_energy_of_free_electrons_eV": 5.08, "polarisation_of_plasmon_and_onset": "in the direction in which the crystal conducts best", "lowest_plasmon_eV": 20.31, "interband_onset_eV": null, "reflectance_percent": {"450 nm": 51, "550 nm": 63, "633 nm": 63, "650 nm": 63}, "permittivity_at_633_nm": {"ε1": -7.9, "ε2": 24}, "interband_ε2": {"0.5 eV": 25, "0.75 eV": 29, "1 eV": 29, "1.25 eV": 30, "1.5 eV": 36, "2 eV": 24, "3 eV": 10, "5 eV": 6.4}, "plasmonic_quality_−ε1/ε2_at_633_nm": 0.32, "colour_CIELAB": {"L*": 83, "a*": -1, "b*": 10, "C*": 10}, "sunlight_absorbed_by_an_opaque_piece_percent": 38, "daylight_through_a_10_nm_film_percent": 24, "width_of_hyperbolic_range_eV": null, "absorption_of_a_small_sphere_in_water_um2_per_um3": {"400 to 700 nm": 19, "700 to 1350 nm": 4.4}, "mean_interband_ε2_from_800_to_2500_nm": 30}, "structure": {"cell": {"a": 5.894}, "sites": [["Co", "4a", 0, 0, 0], ["Ir", "4b", 0.5, 0.5, 0.5], ["Zn", "4c", 0.25, 0.25, 0.25], ["Al", "4d", 0.75, 0.75, 0.75]], "relaxed_in": "r²SCAN", "starting_structure": "a calculated one from the Open Quantum Materials Database"}, "ground_state": {"method": "r²SCAN", "program": "dft", "energy_above_hull_meV_per_atom": 75, "magnetic_order": "antiferromagnetic"}, "notes_on_the_results": {"notes": ["The free electrons' plasma energy is 5.08 eV (5.7 at 35° from a, 5.7 at 45° from b and 3.7 at 55° from a). The plasmon is given for light polarised in the direction in which the crystal conducts best. That polarisation's ε₁ first rises through zero at 1.24 eV, but with an ε₂ of 27 that is too damped to count as a plasmon. The lowest zero that is sharp, or has little loss, is the plasmon at 20.31 eV.", "Up to 8 eV, the mean ε₂ of the transitions between bands has local peaks of 37 at 1.5 eV and 7.4 at 6.2 eV. For light polarised in the direction in which the crystal conducts best, the ε₂ of the transitions between bands is already over 1 at 0.3 eV, the lowest energy that is looked at, so no onset is given. A clear window, in which it stays under 1 just above the plasmon, is looked for only where the plasmon lies under 5 eV.", "At 633 nm, depending on the polarisation, the reflectance runs from 62 to 66%, a contrast of 4 points.", "Between 0.5 and 5 eV, a small sphere of it in water absorbs with its most prominent peak at 3.84 eV, where its cross-section for each volume is 60 μm² per μm³ and ε is −1.6 + 6.1i for the polarisation that absorbs most. The sphere's plasmon needs ε₁ near −3.5 and a small ε₂.", "From 0.52 eV to 1.23 eV, ε₁ is negative for one polarisation and positive for another, and that is the widest of several such stretches. But to count as hyperbolic it has to be larger in size than ε₂ in both, and no such range is 0.05 eV wide. Within that stretch it comes nearest at 0.68 eV, where ε is −41 + 26i at 35° from c and 23 + 48i at 55° from c.", "The order of its spins splits polarisations that the structure makes alike, so its contrast between polarisations and any hyperbolic range may owe something to that order, and aren't given as values.", "The remaining notes are on the crystal's structure and ground state.", "Only some starts reach its moments, and DFT often gives such a metal moments that the real one lacks, so this one's may not be real."]}, "run_times": {"this_property": ["r²SCAN single point with independent-particle optics (8 atoms, 864 k-points, 103 bands, k·p interpolation between the k-points, spin-polarised): 3.0 min on 4 vCPUs (AMD EPYC)."]}}